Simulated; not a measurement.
{"material": "amorphous H₄₉C₄₀B₁₁ at 1.324 g/cm³", "nominal_atomic_percent": {"B": 11.0, "C": 40.0, "H": 49.0}, "how_its_cells_were_made": "Learned potentials (NEPs) cooled 6 melts of about 153 atoms (starting temperature 3300 to 3800 K) at 7.1 to 33 K/ps, at the stated density. Of several coolings of each, the amorphous one of lowest energy was annealed by the learned potential PET-MAD. The amorphous ones were 5 from NEP89. VASP, in r²SCAN+rVV10 without spin, then relaxed each glass's atoms at 0 K. Springs hindered gas molecules from forming while it was hot. The density is an input. So fast a quench leaves far more dangling bonds than a real film has, and the composition may really crystallise or unmix.", "remarks": ["Some of these results are doubtful; see the notes after them."], "cell": "Number 2 of 5. One cell's values scatter about the glass's.", "atoms_in_the_cell": {"B": 16, "C": 61, "H": 74}, "structure": {"method": "A learned potential's quench, last relaxed in r²SCAN+rVV10 by our DFT code.", "cubic_cell_side_angstrom": 10.713, "positions_angstrom": {"B": [[7.91, 6.05, 7.81], [7.4, 4.71, 8.99], [3.03, 1.92, 6.36], [1.19, 3.22, 1.04], [5.24, 8.01, 7.91], [10.69, 6.47, 2.45], [8.82, 5.09, 6.24], [0.87, 8.4, 1.55], [4.65, 0.24, 1.38], [5.21, 4.32, 7.42], [0.16, 5.8, 7.51], [5.1, 5.19, 2.57], [2.65, 7.55, 5.06], [6.64, 4.31, 2.48], [9.32, 9.74, 7.06], [9.45, 0.46, 8.96]], "C": [[2.35, 2.84, 2.0], [9.45, 5.24, 7.59], [5.65, 0.12, 7.06], [6.64, 4.84, 10.43], [0.54, 6.88, 3.79], [5.55, 4.0, 4.83], [4.26, 7.25, 6.95], [9.89, 4.71, 9.95], [2.09, 2.61, 7.41], [9.84, 9.03, 10.34], [5.02, 0.72, 10.65], [8.87, 5.16, 3.74], [1.13, 5.7, 8.69], [5.08, 4.0, 3.45], [0.64, 4.82, 9.65], [2.44, 2.08, 8.81], [9.11, 8.19, 7.23], [5.57, 0.54, 2.62], [9.46, 5.51, 2.43], [7.43, 4.57, 6.28], [1.89, 8.58, 2.74], [7.94, 2.11, 10.21], [4.11, 5.96, 1.68], [6.61, 8.48, 7.27], [1.07, 1.15, 4.71], [3.04, 9.42, 2.64], [6.85, 4.29, 5.01], [7.82, 7.68, 7.88], [8.07, 10.59, 7.22], [10.55, 9.44, 0.97], [8.35, 2.79, 3.81], [1.53, 3.92, 10.4], [10.31, 9.94, 9.25], [2.51, 0.97, 5.22], [1.38, 2.44, 9.85], [8.9, 4.88, 8.84], [4.66, 3.76, 6.02], [7.56, 8.32, 3.46], [0.98, 9.64, 8.8], [8.53, 0.9, 10.14], [4.13, 7.85, 5.5], [3.33, 10.19, 1.56], [0.73, 6.29, 6.19], [7.69, 4.2, 3.75], [5.02, 8.15, 9.45], [6.77, 10.02, 7.28], [4.54, 2.26, 6.43], [7.03, 8.35, 2.03], [0.76, 6.93, 1.14], [7.46, 2.69, 0.73], [10.7, 0.74, 5.68], [6.72, 4.66, 7.54], [2.01, 6.8, 6.22], [6.95, 3.93, 0.93], [0.02, 6.26, 4.93], [2.89, 6.73, 7.35], [1.73, 7.72, 3.83], [5.65, 1.51, 6.74], [10.5, 10.21, 6.14], [9.47, 5.53, 4.91], [2.48, 6.15, 8.54]], "H": [[9.75, 4.57, 1.93], [9.98, 7.74, 7.71], [1.08, 8.59, 8.49], [0.24, 10.45, 0.91], [5.55, 4.78, 10.27], [6.02, 0.4, 10.36], [7.35, 7.48, 1.45], [2.57, 4.2, 10.28], [7.84, 7.92, 8.95], [8.91, 2.72, 4.75], [9.15, 7.8, 6.2], [0.06, 2.95, 1.31], [10.07, 7.99, 10.09], [7.59, 2.0, 3.81], [9.87, 1.32, 8.24], [1.66, 9.74, 9.66], [0.38, 2.29, 9.46], [2.53, 0.99, 8.79], [2.61, 10.16, 0.74], [2.24, 1.84, 2.43], [0.91, 2.19, 4.42], [3.98, 8.34, 9.75], [4.31, 3.27, 3.21], [6.79, 5.88, 0.04], [5.54, 1.61, 2.83], [4.55, 6.58, 0.9], [4.32, 0.37, 9.89], [6.33, 5.66, 2.5], [5.27, 7.17, 9.85], [0.96, 0.56, 3.8], [8.65, 8.26, 3.49], [7.18, 7.45, 4.0], [2.24, 3.69, 7.41], [9.68, 3.73, 10.4], [4.85, 7.38, 4.81], [3.33, 2.92, 1.53], [1.32, 10.28, 8.0], [7.26, 9.21, 4.01], [4.41, 8.91, 5.48], [3.74, 9.39, 3.47], [9.05, 2.62, 2.99], [5.68, 8.87, 9.94], [10.05, 1.53, 6.03], [3.42, 2.45, 9.12], [7.38, 9.23, 1.49], [8.09, 0.94, 6.98], [0.46, 9.43, 5.78], [2.32, 3.54, 2.84], [2.62, 10.66, 5.62], [6.61, 8.23, 6.2], [3.21, 0.99, 4.37], [5.07, 1.81, 10.6], [4.46, 4.31, 8.34], [6.62, 0.33, 2.4], [7.89, 2.71, 9.3], [5.94, 8.38, 2.0], [1.03, 2.43, 7.21], [3.52, 6.61, 2.33], [8.51, 0.33, 0.35], [5.31, 0.03, 3.55], [1.46, 1.71, 10.69], [3.65, 4.14, 5.82], [0.29, 6.73, 0.19], [4.91, 6.35, 6.84], [9.78, 9.52, 1.75], [8.67, 5.88, 1.76], [3.18, 6.07, 9.37], [8.76, 9.1, 10.46], [4.67, 10.35, 7.06], [9.68, 5.41, 0.05], [7.59, 2.04, 1.58], [3.4, 5.26, 1.24], [1.71, 6.39, 1.21], [6.61, 2.01, 6.68]]}}, "density": {"method": "It's an input.", "g_per_cm3": 1.32}, "pressure": {"method": "The static pressure at that density, in r²SCAN+rVV10 by our DFT code.", "known_error": "It was within 1.5 GPa of VASP's in 19 films. It depends on the quench, and isn't a prediction of a deposited film's stress.", "gpa": 0.7}, "thermal_conductivity": {"method": "Calculated by the harmonic theory of Allen and Feldman, in r²SCAN+rVV10 without spin, by our plane-wave PAW DFT code. That relaxed the cell's atoms again at its volume, to 0.003 eV/Å, and found its force constants by perturbation theory, at 500 eV and the k-point (¼, ¼, ¼). They were interpolated to 4×4×4 wavevectors, with the long-ranged forces of the Born charges. A mode's diffusivity sums its couplings to the others by the heat flux, and we gave that sum's delta function a Gaussian's standard deviation of 2.2 meV, which is four spacings of the lower half of the modes. The modes have Bose–Einstein statistics, and the structure is frozen at every temperature. Anharmonicity, the long free paths of sound waves, any electrons' heat and a film's interfaces are left out.", "known_error": "It failed its check, and can read far too low. For 17 films of silicon nitride, silicon and carbon at room temperature, it gave a median 0.7 of the measured value, and 0.4 to 1.0 for eight in ten. It told them apart no better than one constant does. Hydrogenated silicon came out at a third of the measured value, and a bulk diamond-like carbon at under a tenth. Three carbon films read 0.8 to 1.5 at room temperature, and 0.4 to 0.9 at 100 K.", "at_300_k_w_per_m_k": 0.619, "along_x_y_and_z_at_300_k_w_per_m_k": [0.729, 0.539, 0.589], "by_temperature_w_per_m_k": {"100 K": 0.296, "150 K": 0.407, "200 K": 0.494, "250 K": 0.563, "300 K": 0.619, "400 K": 0.702, "500 K": 0.758, "600 K": 0.796}}, "dielectric_response": {"method": "Perturbation theory in r²SCAN+rVV10 by our DFT code, on a shifted 2×2×2 mesh, with the ions' part from the harmonic modes at Γ. One soft mode can dominate that part in a cell.", "known_error": "These weren't checked against measurements, and defect levels in a quenched cell's gap can inflate them. In 16 cells the electronic constant was a median 7% above that of a method in VASP, and the static one 11%.", "electronic_dielectric_constant": 4.47, "static_dielectric_constant": 6.88, "mean_born_charges_e": {"B": 0.84, "C": -0.21, "H": 0.0}}, "notes_on_the_results": {"remarks": ["1 of the 6 melts ended with crystallites or stacked layers, and is left out.", "The cells together hold free molecules, which a real film might lose: 2 C2H6, 1 C3H6."]}, "run_times": ["r²SCAN+rVV10 relaxation, perturbation theory with a field and Allen–Feldman sums in our DFT code (151 atoms): 872 s on 16 vCPUs (AMD EPYC)."]}